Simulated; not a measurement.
{"formula": "Ru5Ir3", "space_group": "Pmm2", "property": "orbital make-up of the electronic states", "method": {"name": "r²SCAN, with Löwdin's projections of the states", "program": "our DFT code", "known_error": "In our tests on 61 crystals, our DFT code and VASP agreed within 0.05 eV on a centre and 1 point on a share nine times in ten, but another choice of orbitals often changes a share by 10 to 60% of itself, and typically moves a centre by 0.1 eV, or by 0.3 for an early metal's d and 0.7 for a metal's p."}, "notes": ["Our DFT code projects the states on free atoms' orbitals, made orthogonal by Löwdin's method, and our own script averages over energy, so counts and shares are approximate.", "A shell's centre is the mean energy of the middle 80% of its filled states, over all its element's atoms, and its marks are the means around their 10% and 90% points. Its count includes its share of the bonds, so a formally empty shell has one too.", "Energies are from the Fermi level, and states are counted down to −12 eV. A shell may have gaps between its marks, so its centre is a mean and needn't be a level. Weight in a distant band can pull a mark far out, and the centre too.", "Densities of states are of both spins, and are converged to about 5%, except beside narrow peaks and in dips. Those at the Fermi level are averaged over about 0.1 eV, so beside a steep edge they take in its tail.", "The rest of the states lies in shells that aren't named, such as most elements' outer s, or in no orbital, as between the atoms. Most metals' empty p shells aren't projected on, so their neighbours' counts and shares take in part of that weight.", "These states are calculated without spin–orbit coupling, which would split Ir 5d."], "structure": {"cell": {"a": 2.718, "b": 4.298, "c": 9.425}, "sites": [["Ru", "1a", 0, 0, 0], ["Ru", "1a", 0, 0, 0.4924], ["Ru", "1b", 0, 0.5, 0.165], ["Ru", "1c", 0.5, 0, 0.2476], ["Ru", "1d", 0.5, 0.5, 0.41], ["Ir", "1b", 0, 0.5, 0.6605], ["Ir", "1c", 0.5, 0, 0.7458], ["Ir", "1d", 0.5, 0.5, 0.9167]], "relaxed_in": "r²SCAN", "starting_structure": "a calculated one from the Alexandria database"}, "values": {"filled_shells": {"Ru 4d": {"electrons_per_atom": 7.1, "centre_eV": -3.4, "lower_mark_eV": -6.0, "upper_mark_eV": -0.9}, "Ir 5d": {"electrons_per_atom": 7.8, "centre_eV": -4.12, "lower_mark_eV": -6.9, "upper_mark_eV": -1.1}}, "states_at_the_fermi_level_per_eV_per_atom": 0.8, "mean_states_per_eV_per_atom_in_ranges_from_the_fermi_level": {"−1.5 to 0 eV": 0.81, "−0.3 to 0 eV": 0.8, "0 to 0.3 eV": 0.83, "0 to 1.5 eV": 1.31}, "shares_at_the_fermi_level_percent": {"Ru 4d": 58, "Ir 5d": 36, "the rest": 6}, "states_at_the_fermi_level_per_eV_per_atom_of_its_element": {"Ru 4d": 0.74, "Ir 5d": 0.76}}, "ground_state": {"method": "r²SCAN", "program": "our DFT code", "energy_above_hull_meV_per_atom": 31, "magnetic_order": "none"}, "notes_on_the_results": {"notes": ["Within 1.5 eV of the Fermi level the density of states, per eV and atom and averaged over about 0.1 eV, is highest (1.72) at +1.25 eV. Within 1.5 eV of the Fermi level it is lowest (0.74) at −0.65 eV."]}, "run_times": {"this_property": ["Our DFT code, r²SCAN single point with density of states (8 atoms, 416 k-points, 2,520-point k-mesh for the density of states): 26 s on 16 vCPUs (AMD EPYC)."]}}